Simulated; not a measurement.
{"formula": "Ca2PtBi", "space_group": "P4/mmm", "property": "relaxed structure and formation energy", "method": {"name": "r²SCAN+rVV10", "program": "dft"}, "notes": ["A learned potential took the relaxation's first steps, and DFT finished it. No distortion of lower symmetry was looked for, except any that an order of spins or orbitals brings, so the crystal may be unstable against one.", "The values with spin–orbit coupling rest on a further run, with no atom moved. All the others leave it out. In our tests on four compounds of Pb, formation energies lay 0.12 eV per atom below measured enthalpies on average without the coupling, and 0.03 below with it.", "The hull is built from a list of measured and predicted phases of these elements, in the same method. Most of those were relaxed by a learned potential and then loosely by DFT, which in a few left the potential's cell as it was.", "In our tests the cohesive energies of 22 transition metals missed by 0.4 eV per atom on average, and a compound carries its elements' errors in proportion.", "Without spin–orbit coupling, which lowers free atoms of Tl, Pb, Bi and Po, the cohesive energy is too high.", "The states at the Fermi level are averaged over about 0.1 eV.", "The formation energy is relative to fcc Ca, fcc Pt and rhombohedral Bi.", "Our list of phases has no other structure of this formula, so none was compared."], "values": {"formation_energy_eV_per_atom": -0.889, "energy_above_hull_meV_per_atom": 144, "cohesive_energy_eV_per_atom": 4.16, "band_gap_eV": 0.0, "states_at_fermi_level_per_eV_per_atom": 0.28, "unenhanced_sommerfeld_coefficient_mJ_per_K2_per_mol_of_atoms": 0.67, "density_g_per_cm3": 8.04, "volume_Å3_per_atom": 25.01, "magnetic_order": "none", "formation_energy_with_spin_orbit_eV_per_atom": -0.85, "band_gap_with_spin_orbit_eV": 0.0, "states_at_fermi_level_with_spin_orbit_per_eV_per_atom": 0.29, "dimensions_of_bonding": 3, "is_polar": false, "nearest_neighbours_Å": {"Ca–Pt": 3.0, "Ca–Bi": 3.43}, "neighbours": {"Ca": "4 Pt at 3.00 Å, 5 Ca (1 at 3.38 and 4 at 3.51 Å) and 4 Bi at 3.43 Å", "Pt": "8 Ca at 3.00 Å and 4 Pt at 3.51 Å", "Bi": "8 Ca at 3.43 Å and 4 Bi at 3.51 Å [cuboctahedron]"}, "lowest_mixture_of_other_formulas": [{"formula": "Ca3Bi2", "space_group": "Pnma", "share_of_atoms": 0.625, "formation_energy_eV_per_atom": -1.056, "structure_is_from": "our own calculations"}, {"formula": "CaPt2", "space_group": "Fd-3m", "share_of_atoms": 0.375, "formation_energy_eV_per_atom": -0.994, "structure_is_from": "the Materials Project"}], "energy_above_that_mixture_meV_per_atom": 144}, "structure": {"cell": {"a": 3.513, "c": 8.106}, "sites": [["Ca", "2g", 0, 0, 0.2084], ["Pt", "1c", 0.5, 0.5, 0], ["Bi", "1d", 0.5, 0.5, 0.5]], "relaxed_in": "r²SCAN+rVV10", "before_relaxation": {"source": "a calculated one from the Alexandria database", "space_group": "P4/mmm", "cell": {"a": 3.55, "c": 8.288}, "sites": [["Ca", "2g", 0, 0, 0.2041], ["Pt", "1c", 0.5, 0.5, 0], ["Bi", "1d", 0.5, 0.5, 0.5]]}}, "notes_on_the_results": {"notes": ["No moments survive from a start with parallel spins."], "on_the_method": {"known_error": "On compounds with a large volume per atom in our tests, it missed measured formation enthalpies by 0.06 eV per atom and volumes by 1.7% on average. Its competing phases and elements may have used any of our builds. Put on one zero, their energies agreed within 0.13 meV per atom in nine of ten, but about one magnetic run in fifty ended in another state."}}, "run_times": {"relaxation_and_ground_state": ["The learned potential PET-MAD, first guess at the structure, which DFT may not use (4 atoms): 13 s on 4 vCPUs (AMD EPYC).", "r²SCAN+rVV10 single point, 3 runs (4 atoms): from 5 s (294 k-points, light settings) to 7 s (294 k-points, spin-polarised, light settings) on 4 vCPUs (AMD EPYC), summing to 18 s.", "r²SCAN+rVV10 relaxation (4 atoms, 384 k-points, 4 steps): 8 s on 4 vCPUs (AMD EPYC).", "r²SCAN+rVV10 relaxation (4 atoms, 2,048 k-points, 5 steps): 8 s on 16 vCPUs (AMD EPYC).", "r²SCAN+rVV10 single point with band energies (4 atoms, 432 k-points, bands at 214 k-points): 12 s on 4 vCPUs (AMD EPYC).", "r²SCAN+rVV10 single point with density of states (4 atoms, 1,600 k-points): 18 s on 4 vCPUs (AMD EPYC).", "r²SCAN+rVV10+SOC single point with density of states (4 atoms, 1,600 k-points): 26 s on 16 vCPUs (AMD EPYC).", "Together these used 14 vCPU-minutes."]}}